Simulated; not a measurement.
{"formula": "Cs4PbCl6", "space_group": "R-3c", "property": "Seebeck coefficient against doping and temperature", "of": {"carriers": "electrons"}, "method": {"name": "Boltzmann equation at a constant relaxation time, on HSE06's bands with spin–orbit coupling, as our own script fitted them to its levels and r²SCAN's", "program": "The DFT code and BoltzTraP2 26.3.1", "known_error": "In our only tests with gaps over 1 eV in r²SCAN, on three oxides and TiCoSb, whose gaps reach 2.2 eV, it fell short of all 14 measured coefficients, typically by a third. Our checks add no k-points between the lines that a note describes, so a value can occasionally be off by several times what they show, above all where many bands cross near an edge, as in a supercell."}, "notes": ["Each mass is that of one parabolic band with as many electrons and the same conductivity or Seebeck coefficient.", "The values without an axis are for grains of all orientations side by side.", "While one sign of carrier conducts, the coefficient depends on how the relaxation time changes with energy, and not on its length. The second set of values has scattering in proportion to the density of states, which in doped crystals missed measurements by more, nearly always falling short, and sometimes had the wrong sign.", "The highest power factor is sought among the dopings of 10¹⁷ to 10²¹ per cm³ that give the coefficient the carriers' own sign, and leave the Fermi level within 0.5 eV of the gap.", "Doping only moves the Fermi level in the static crystal's bands, which is crude at 10²¹ per cm³. Phonon drag and polarons are left out, and whether the crystal can be so doped or so heated isn't calculated.", "The remaining notes are on the crystal's structure and ground state.", "Without spin–orbit coupling, the gap in r²SCAN+rVV10 of a halide of Tl or Pb is typically about 10% too narrow.", "With spin–orbit coupling a gap in r²SCAN+rVV10 is usually too narrow, so it needn't be nearer the real one than the gap without."], "caution": "Some of these results are doubtful; see the notes after them.", "structure": {"cell": {"a": 13.037, "c": 16.576}, "sites": [["Cs", "6a", 0, 0, 0.25], ["Cs", "18e", 0.3738, 0, 0.25], ["Pb", "6b", 0, 0, 0], ["Cl", "36f", 0.0278, 0.1928, 0.3986]], "relaxed_in": "r²SCAN+rVV10", "starting_structure": "a calculated one from the Materials Project"}, "values": {"net_doping_per_cm3": [1e+18, 1e+19, 1e+20, 1e+21], "seebeck_coefficient_microvolt_per_K": {"300 K": [-688, -490, -291, -87], "600 K": [-718, -519, -320, -108], "900 K": [-726, -527, -327, -114]}, "seebeck_coefficient_with_scattering_by_density_of_states_microvolt_per_K": {"300 K": [-662, -464, -266, -77], "600 K": [-719, -520, -322, -120], "900 K": [-734, -536, -336, -128]}, "seebeck_coefficient_by_axis_microvolt_per_K": {"a": {"300 K": [-689, -491, -292, -88], "600 K": [-719, -520, -321, -110], "900 K": [-727, -528, -328, -115]}, "c": {"300 K": [-687, -488, -289, -84], "600 K": [-715, -517, -317, -105], "900 K": [-724, -525, -325, -112]}}, "conductivity_over_relaxation_time_1e18_per_ohm_m_s": {"300 K": [0.0029, 0.029, 0.28, 2.1], "600 K": [0.0015, 0.015, 0.15, 1.2], "900 K": [0.001, 0.01, 0.1, 0.81]}, "conductivity_over_relaxation_time_by_axis_1e18_per_ohm_m_s": {"a": {"300 K": [0.0029, 0.029, 0.28, 2.0], "600 K": [0.0015, 0.015, 0.15, 1.2], "900 K": [0.001, 0.01, 0.1, 0.81]}, "c": {"300 K": [0.003, 0.03, 0.29, 2.1], "600 K": [0.0016, 0.016, 0.15, 1.2], "900 K": [0.001, 0.01, 0.1, 0.8]}}, "fermi_level_above_the_conduction_band_bottom_eV": {"300 K": [-0.16, -0.1, -0.04, 0.03], "600 K": [-0.38, -0.25, -0.13, 0.0], "900 K": [-0.59, -0.41, -0.23, -0.04]}, "conductivity_mass_in_electron_masses": {"300 K": [9.6, 9.6, 9.9, 14], "600 K": [18, 18, 19, 24], "900 K": [27, 27, 28, 35]}, "seebeck_mass_in_electron_masses": {"300 K": [4.5, 4.5, 4.4, 3.0], "600 K": [2.8, 2.8, 2.8, 2.0], "900 K": [2.0, 2.0, 2.0, 1.4]}, "highest_power_factor_over_relaxation_time_1e10_W_per_m_K2_s": {"300 K": 3.0, "600 K": 2.1, "900 K": 1.6}, "doping_at_that_power_factor_per_cm3": {"300 K": 3e+20, "600 K": 4e+20, "900 K": 4e+20}, "seebeck_coefficient_at_that_power_factor_microvolt_per_K": {"300 K": -197, "600 K": -204, "900 K": -204}, "gap_of_these_bands_eV": 4.47}, "ground_state": {"method": "r²SCAN+rVV10", "program": "dft", "energy_above_hull_meV_per_atom": 0, "magnetic_order": "none"}, "notes_on_the_results": {"notes": ["The electrons are so heavy that they may hop rather than move in bands, which the calculation assumes.", "The bands are r²SCAN's, corrected by a fit to HSE06's own levels at 32 k-points. Near the edges the fit misses a point that is left out of it by about 1 meV, on average.", "The bands have a gap of 4.47 eV, against a gap of 3.91 eV in r²SCAN with spin–orbit coupling.", "Within 0.3 eV of their bottom, the conduction bands have minima at the zone-boundary point k = (0, 0, 1.5) (one valley, shared by 2 bands). Here k is in the reciprocal axes of the conventional cell. Valleys with a barrier of under 15 meV between them count as one. Where two bands cross, the interpolation can make the crossing look like a valley.", "The sums count the calculated bands' states within 1.2 eV of the band edges, with BoltzTraP2's limit on the Fermi function's argument (fd._FD_XMAX) set to 60. For the second set, our script finds the mean squared velocity at each energy in bins of 0.005 meV, on up to eight randomly shifted k-meshes.", "BoltzTraP2 interpolated the bands from 138 k-points that symmetry leaves distinct, and misses further points near the edges by about 1 meV. The crystal's lattice planes lie up to 9.3 Å apart, so each k-point near a band edge was put on a line of 12 across the zone, at right angles to those planes. As a check, the sums were repeated with lines of half as many, with other random shifts. That changes the given tables of Seebeck coefficients and conductivities by 1% or less, with a coefficient's size taken as at least 86 μV/K and at most 500."]}, "run_times": {"this_property": ["r²SCAN single point, 2 runs (22 atoms): 23 s (3×3×3 k-mesh) and 35 s (54 k-points) on 4 vCPUs (AMD EPYC).", "r²SCAN single point with band energies, 2 runs (22 atoms, 3×3×3 k-mesh): 12 s (bands at 12 k-points) and 19 s (bands at 24 k-points) on 16 vCPUs (AMD EPYC).", "r²SCAN+SOC single point with band energies, 3 runs (22 atoms, 3×3×3 k-mesh): from 32 s (bands at 2 k-points) to 75 s (bands at 47 k-points) on 16 vCPUs (Intel Xeon), summing to 2.4 min.", "Gaussian-process model of a hybrid's correction to the bands, 3 runs: 1 to 2 s each on 4 vCPUs (AMD EPYC), summing to 4 s.", "HSE06+SOC single point with band energies, 3 runs (22 atoms, 4 k-points, light settings): from 6.4 min (bands at 9 k-points) to 7.6 min (bands at 12 k-points) on 32 vCPUs (Intel Xeon), summing to 21 min.", "r²SCAN+SOC single point with band energies, 2 runs (22 atoms, 3×3×3 k-mesh): 3.4 min (bands at 56 k-points) and 3.6 min (bands at 57 k-points) on 16 vCPUs (Intel Xeon).", "BoltzTraP2, band interpolation and Boltzmann transport, 2 runs (22 atoms, 8 bands): 11 s (50 irreducible k-points) and 12 s (138 irreducible k-points) on 4 vCPUs (Intel Xeon).", "BoltzTraP2, band interpolation and search for valleys (22 atoms, 8 bands, 31 irreducible k-points): 3 s on 4 vCPUs (Intel Xeon).", "Together these used 14 vCPU-hours."]}}